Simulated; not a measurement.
{"formula": "NaLiB2N2H10", "space_group": "P-1", "property": "dielectric response", "method": {"name": "r²SCAN perturbation theory, at 0 K", "program": "dft"}, "notes": ["Harmonic stretches of bonds to H lie several per cent above the real ones.", "Any group that turns in the real crystal, and would add to the static permittivity, is held here in one orientation.", "The indices and the reflectance, at normal incidence, hold well below the gap and above the vibrations, and the polarisability is by Clausius and Mossotti's relation. A single permittivity is a mean over directions, and the single index and the reflectance follow from the mean electronic permittivity. The principal indices are listed lowest first, and the birefringence is their spread.", "Tensors have x along a and y in the plane of a and b, and a Born tensor is that of the atom at its site's listed position, with a row for each direction of the field. An element's sites are numbered in the structure's order.", "The listed frequencies are harmonic, at Γ and transverse, with each degenerate set given once. Stability away from Γ wasn't calculated.", "The remaining notes are on the crystal's structure and ground state.", "The gap in r²SCAN is typically 20 to 30% too narrow, by our tests."], "caution": "The crystal's structure or ground state is in some doubt; see the notes after the results.", "structure": {"cell": {"a": 5.056, "b": 7.147, "c": 8.777, "alpha": 102.55, "beta": 101.36, "gamma": 109.6}, "sites": [["Na", "2i", 0.1476, 0.268, 0.4813], ["Li", "2i", 0.4907, 0.061, 0.8697], ["B", "2i", -0.0366, 0.8717, 0.2478], ["B", "2i", 0.3551, 0.6894, 0.6967], ["N", "2i", 0.1078, 0.7573, 0.1429], ["N", "2i", 0.4883, 0.2214, 0.1163], ["H", "2i", 0.0452, 0.9756, 0.7941], ["H", "2i", -0.0232, 0.6825, 0.0262], ["H", "2i", 0.0974, 0.5725, 0.6704], ["H", "2i", 0.1159, 0.9365, 0.3904], ["H", "2i", 0.1325, 0.6419, 0.1868], ["H", "2i", 0.2677, 0.1704, 0.0979], ["H", "2i", 0.2911, 0.2366, 0.7577], ["H", "2i", 0.3625, 0.8316, 0.6373], ["H", "2i", 0.4738, 0.5898, 0.6231], ["H", "2i", 0.5394, 0.341, 0.0678]], "relaxed_in": "r²SCAN", "starting_structure": "a calculated one from the Open Quantum Materials Database"}, "values": {"static_permittivity": 4.59, "electronic_permittivity": 2.37, "ionic_permittivity": 2.22, "refractive_index": 1.54, "principal_refractive_indices": [1.528, 1.536, 1.555], "birefringence": 0.027, "reflectance_below_the_gap": 0.045, "electronic_polarisability_Å3_per_formula_unit": 10.4, "static_permittivity_tensor": [[4.57, -0.28, -0.42], [-0.28, 4.05, 0.25], [-0.42, 0.25, 5.16]], "electronic_permittivity_tensor": [[2.38, -0.01, -0.03], [-0.01, 2.36, 0.03], [-0.03, 0.03, 2.38]], "born_charges_e": [{"site": "Na", "mean": 1.05, "tensor": [[0.99, -0.01, -0.05], [-0.04, 1.03, 0.05], [-0.06, 0.04, 1.14]]}, {"site": "Li", "mean": 0.97, "tensor": [[1.05, -0.09, 0.01], [-0.13, 0.91, 0.11], [-0.03, 0.08, 0.96]]}, {"site": "B1", "mean": 0.72, "tensor": [[0.86, -0.07, -0.2], [-0.07, 0.63, 0.06], [-0.14, 0.09, 0.69]]}, {"site": "B2", "mean": 0.74, "tensor": [[0.65, -0.07, 0.04], [0, 0.61, 0.05], [0.02, 0.05, 0.94]]}, {"site": "N1", "mean": -0.91, "tensor": [[-1.33, -0.01, 0.34], [0.01, -0.7, -0.07], [0.36, -0.04, -0.69]]}, {"site": "N2", "mean": -0.96, "tensor": [[-0.69, 0.08, 0.02], [0.05, -0.7, -0.15], [0.05, -0.18, -1.49]]}, {"site": "H1", "mean": -0.39, "tensor": [[-0.29, 0.13, -0.04], [0.09, -0.61, 0.13], [0, 0.1, -0.26]]}, {"site": "H2", "mean": 0.17, "tensor": [[0.26, 0.01, -0.05], [0, 0.24, -0.1], [-0.08, -0.14, 0]]}, {"site": "H3", "mean": -0.38, "tensor": [[-0.52, -0.21, -0.03], [-0.22, -0.36, -0.04], [-0.09, -0.1, -0.26]]}, {"site": "H4", "mean": -0.37, "tensor": [[-0.23, -0.01, -0.06], [0.01, -0.2, -0.02], [-0.14, -0.02, -0.66]]}, {"site": "H5", "mean": 0.2, "tensor": [[0.33, 0.17, -0.01], [0.12, 0.07, 0.01], [0, 0, 0.18]]}, {"site": "H6", "mean": 0.2, "tensor": [[0.07, 0.03, -0.03], [0.02, 0.3, -0.05], [-0.09, 0, 0.24]]}, {"site": "H7", "mean": -0.42, "tensor": [[-0.61, -0.24, 0.01], [-0.16, -0.39, 0], [0.04, 0.01, -0.26]]}, {"site": "H8", "mean": -0.37, "tensor": [[-0.22, 0.12, -0.06], [0.09, -0.57, 0.05], [-0.04, 0.13, -0.32]]}, {"site": "H9", "mean": -0.45, "tensor": [[-0.57, 0.16, 0.17], [0.18, -0.33, -0.13], [0.28, -0.16, -0.44]]}, {"site": "H10", "mean": 0.19, "tensor": [[0.26, 0.01, -0.04], [0.04, 0.08, 0.1], [-0.07, 0.15, 0.22]]}], "infrared_active_frequencies_cm-1": [104, 109, 168, 174, 177, 197, 213, 230, 245, 267, 277, 380, 403, 448, 461, 506, 542, 812, 835, 853, 874, 901, 915, 1032, 1046, 1159, 1171, 1202, 1207, 1243, 1272, 1278, 1289, 1579, 1615, 2222, 2260, 2287, 2307, 2318, 2343, 3453, 3459, 3528, 3532], "permittivity_that_each_adds": [0.1, 0.01, 0.01, 0.44, 0.42, 0.12, 0.1, 0.04, 0.23, 0.21, 0.02, 0.04, 0.09, 0.04, 0.02, 0.01, 0.07, 0.04, 0.03, 0.0, 0.0, 0.0, 0.0, 0.02, 0.01, 0.01, 0.0, 0.02, 0.0, 0.01, 0.0, 0.0, 0.0, 0.0, 0.0, 0.01, 0.02, 0.01, 0.01, 0.01, 0.01, 0.0, 0.0, 0.0, 0.0], "other_optical_frequencies_cm-1": [92, 98, 112, 123, 149, 156, 183, 190, 210, 237, 249, 260, 274, 300, 336, 428, 441, 475, 506, 512, 781, 832, 859, 872, 906, 918, 1032, 1049, 1163, 1167, 1211, 1213, 1249, 1272, 1280, 1290, 1578, 1643, 2221, 2287, 2307, 2317, 2327, 2372, 3451, 3463, 3528, 3530], "highest_polar_longitudinal_frequency_cm-1": 3532}, "ground_state": {"method": "r²SCAN", "program": "dft", "energy_above_hull_meV_per_atom": 34, "magnetic_order": "none"}, "notes_on_the_results": {"notes": ["Of the 2.22 that the ions add to the mean permittivity, 0.44 comes from the vibration at 174 cm⁻¹ (kinetic energy 36% N, 26% Na, 19% B and 18% H), 0.42 from that at 177 cm⁻¹ (33% B, 29% Na, 23% N and 15% H) and 0.23 from that at 245 cm⁻¹ (37% B, 28% H and 22% Li). The polar vibrations' mean frequency, weighted by what each adds and taken over inverse squares, is 221 cm⁻¹. That leaves out those under 109 cm⁻¹, which together add only 0.10.", "The lowest optical vibration's kinetic energy is 44% Na, 22% B, 20% N and 11% H, and the highest one's 92% H.", "The structure's symmetry forbids piezoelectricity.", "The remaining notes are on the crystal's structure and ground state.", "Learned potentials relaxed some other structures of this formula and put them higher, and DFT didn't calculate them, so one may still be lower."], "on_the_method": {"known_error": "In our tests against measurements, in r²SCAN, electronic permittivities of main-group and closed-shell compounds were typically 4% too high (65 crystals), and static ones under 20 were 4% off (85, mostly measured at room temperature), but no tested crystal was molecular or hydrogen-bonded."}}, "run_times": {"this_property": ["r²SCAN DFPT Γ-point phonons, permittivity and Born charges with their ground state (32 atoms, 48 k-points, further k-points of its own for the field's response): 49 s on 16 vCPUs (AMD EPYC)."]}}